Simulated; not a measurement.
{"formula": "YNi4As2", "space_group": "P4_2/mnm", "property": "surface energy and work function", "of": {"face": "(1 1 0)", "terminations": ["2 Ni, with Ni2As at 0.90 Å beneath it as cut", "Y2As2, with 2 Ni at 1.32 Å beneath it as cut"]}, "method": {"name": "r²SCAN on a slab", "program": "dft", "known_error": "In our r²SCAN tests, work functions were 0.2 eV too low on average and up to 0.7 (37 faces of 16 crystals), and five elements' mean surface energies within 21% of measurement; compounds' are untested."}, "notes": ["The slab has no spin, so any moment that Ni would take up at the face is left out.", "The surface stress is rough: in our test on one face of a metal, it went from 0.8 to 1.9 N/m with the mesh and the thickness.", "The slab's two sides differ, so its energy and stress are their means, and any pair of numbers is in the order of the terminations.", "The slab is bare and stoichiometric. A learned potential (PET-OMat) chose its cut and starting positions, from which r²SCAN relaxed it, with its middle held. A reconstruction may have been missed, and no other thickness was tried."], "values": {"mean_surface_energy_J_per_m2": 1.52, "work_function_eV": [4.51, 3.28], "mean_tensile_surface_stress_averaged_over_directions_N_per_m": 2.0, "outer_atoms_move_out_from_slab_middle_A": [{"Ni": -0.33}, {"Y": {"least": -0.18, "greatest": -0.07}, "As": 0.1}]}, "structure": {"cell": {"a": 7.217, "c": 3.729}, "sites": [["Y", "2a", 0, 0, 0], ["Ni", "8i", 0.1539, 0.5872, 0], ["As", "4f", 0.2812, 0.2812, 0]], "relaxed_in": "r²SCAN", "starting_structure": "a calculated one from the Materials Project", "slab": {"atoms": 42, "thickness_A": 15.3, "surface_cell": {"a": 3.73, "b": 10.21, "gamma": 90.0}}}, "ground_state": {"method": "r²SCAN", "program": "dft", "energy_above_hull_meV_per_atom": 9, "magnetic_order": "none"}, "notes_on_the_results": {"notes": ["The cut breaks 31.5 Y–Ni (3.18 Å), 15.8 Ni–As (2.38 to 2.39 Å), 7.9 Y–As (2.87 to 2.91 Å) and 5.3 Ni–Ni (2.64 Å) bonds per nm², for the two new faces together."]}, "run_times": {"this_property": ["The learned potential PET-OMat, first guess at the structure, which DFT may not use (14 atoms): 10 s on 4 vCPUs (Intel Xeon).", "The learned potential PET-OMat, screening and relaxations of candidate slabs, 3 runs (at most 112 atoms): from 55 s (1 face) to 6.2 min (11 faces) on 16 vCPUs (AMD EPYC), summing to 9.5 min.", "r²SCAN relaxation in a fixed cell (70 atoms, 20 k-points, cell with vacuum, 4 steps): 7 s on one H100 GPU.", "r²SCAN relaxation in a fixed cell, 3 runs (cell with vacuum, 5 steps): from 51 s (28 atoms, 50 k-points) to 83 s (56 atoms, 25 k-points) on 16 vCPUs (AMD EPYC), summing to 3.4 min.", "r²SCAN single point, 6 runs: from 26 s (14 atoms, 1,080 k-points) to 3.0 min (70 atoms, 42 k-points, cell with vacuum) on 16 vCPUs (AMD EPYC), summing to 9.9 min.", "r²SCAN single point, 2 runs (14 atoms): 78 s (1,170 k-points) and 14 min (1,134 k-points) on 4 vCPUs (AMD EPYC).", "Together these used 7.1 vCPU-hours and 7 s of an H100.", "These runs were for 4 cuts of its faces together."]}}